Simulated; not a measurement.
{"formula": "Hg3SnTe2F6", "space_group": "C2/m", "property": "Mössbauer parameters", "of": {"nucleus": "119Sn"}, "method": {"name": "r²SCAN+rVV10", "program": "dft", "known_error": "In our tests its isomer shifts missed 27 measured ones by 0.12 mm/s on average, and its splittings were typically a quarter off, and too large for tin(II)."}, "notes": ["The parameters are for atoms at rest. Velocities are for the γ ray of 23.87 keV. The splitting has the sign of eQVzz, for the excited level's tabulated quadrupole moment Q of −132 mb (Stone, IAEA, INDC(NDS)-0833, 2021).", "The isomer shift is against CaSnO₃ or SnO₂, from the density at the nucleus by a straight line that is fitted to the measured shifts of 27 sites. How well it ranks similar crystals hasn't been tested.", "Spin–orbit coupling is left out, which can move the gradients at and beside Hg, Sn and Te. In our tests it moved some heavy elements' by next to nothing, and Bi's in Bi₂Se₃ by over half.", "The remaining notes are on the crystal's structure and ground state.", "The gap of a halide in r²SCAN+rVV10 is typically 25 to 35% too narrow, by our tests."], "structure": {"cell": {"a": 13.652, "b": 7.253, "c": 4.962, "beta": 100.2}, "sites": [["Hg", "2a", 0, 0, 0], ["Hg", "4f", 0.25, 0.25, 0.5], ["Sn", "2d", 0, 0.5, 0.5], ["Te", "4i", 0.198, 0, 0.1058], ["F", "4i", 0.3936, 0, 0.7229], ["F", "8j", 0.0739, 0.3011, 0.7232]], "relaxed_in": "r²SCAN+rVV10", "starting_structure": "a calculated one from the Alexandria database"}, "values": {"sites": {"Sn": {"isomer_shift_mm_per_s": -0.22, "quadrupole_splitting_mm_per_s": -0.31, "Vzz_1e21_V_per_m2": 3.72, "asymmetry": 0.04, "Vzz_axis": "at 65° to its shortest bond (to F)"}}}, "ground_state": {"method": "r²SCAN+rVV10", "program": "dft", "energy_above_hull_meV_per_atom": 0, "magnetic_order": "none"}, "notes_on_the_results": {"notes": ["By Löwdin's projections, Sn's valence shell holds 0.73 s and 1.25 p electrons, of which the p orbital along the axis of Vzz holds 0.40 electrons, and the two across it 0.42 each on average. These counts move charge from anions to cations, so they compare only between sites with like neighbours, and to about 0.03 electron. In our tests an imbalance of under 0.2 electron followed the gradient poorly. In a few test crystals an s electron was worth about +3.6 mm/s of shift, and a p electron −0.4."]}, "run_times": {"this_property": ["r²SCAN+rVV10 single point with electric field gradients (12 atoms, 175 k-points): 19 s on 16 vCPUs (Intel Xeon).", "r²SCAN+rVV10 single point (12 atoms, 175 k-points): 19 s on 16 vCPUs (Intel Xeon).", "Together these used 10 vCPU-minutes."]}}